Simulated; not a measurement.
{"formula": "LaMgIn", "space_group": "P-62m", "property": "plasma frequency and Fermi velocity", "method": {"name": "r²SCAN", "program": "The DFT code and BoltzTraP2 26.3.1", "known_error": "In our tests on 28 metals, its plasma frequencies missed the measured ones by 13% in the median and were mostly too high, most of all in the magnets Fe and FeSn, at 1.7 and 2.6 times the measured."}, "notes": ["BoltzTraP2 interpolated the bands from 190 irreducible k-points. The sums over the Fermi surface are at 300 K, without spin–orbit coupling. The plasma frequency is Drude's, unscreened. All electrons are taken to have one mean free path λ, which isn't calculated. Correlations that make electrons heavier are left out."], "caution": "Some of these results are doubtful; see the notes after them.", "values": {"plasma_frequency_eV": 1.11, "rms_fermi_velocity_1e5_m_per_s": 3.22, "resistivity_times_mean_free_path_1e-16_ohm_m2": 140, "lowest_plasma_frequency_eV": 0.83, "highest_plasma_frequency_eV": 1.51, "resistivity_times_mean_free_path_along_best_axis_1e-16_ohm_m2": 81.1, "resistivity_times_mean_free_path_along_worst_axis_1e-16_ohm_m2": 219}, "structure": {"cell": {"a": 7.841, "c": 4.852}, "sites": [["La", "3f", 0.4289, 0, 0], ["Mg", "3g", 0.7598, 0, 0.5], ["In", "1a", 0, 0, 0], ["In", "2d", "1/3", "2/3", 0.5]], "relaxed_in": "r²SCAN", "starting_structure": "a calculated one from the Alexandria database"}, "ground_state": {"method": "r²SCAN", "program": "dft", "energy_above_hull_meV_per_atom": 0, "magnetic_order": "none"}, "notes_on_the_results": {"notes": ["The plasma frequency is 0.83 eV in the ab plane and 1.51 along c, with a root mean square of 1.11. On their own k-mesh, these sums have 0.13 states per eV and atom at the Fermi level.", "The resistivity times λ is 219 × 10⁻¹⁶ Ω m² in the ab plane and 81.1 along c, with a harmonic mean of 140.", "In this method it has few carriers, whose number rests on a slight overlap of the bands, so these figures are only rough.", "The remaining notes are on the crystal's structure and ground state.", "Learned potentials relaxed some other structures of this formula and put them higher, and DFT didn't calculate them, so one may still be lower."]}, "run_times": {"this_property": ["r²SCAN single point with band energies (9 atoms, 200 k-points, bands at 42 k-points): 28 s on 4 vCPUs (AMD EPYC).", "r²SCAN single point with band energies, 4 runs (9 atoms, 200 k-points): from 15 s (bands at 96 k-points) to 32 s (bands at 320 k-points) on 16 vCPUs (AMD EPYC), summing to 91 s.", "BoltzTraP2, band interpolation and Boltzmann transport, 3 runs (9 atoms, 6 bands): from 2 s (42 irreducible k-points) to 3 s (190 irreducible k-points) on 4 vCPUs (Intel Xeon), summing to 8 s.", "Together these used 27 vCPU-minutes."]}}